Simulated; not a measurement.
{"formula": "Ti2Au6Al", "space_group": "P4_2/mnm", "property": "relaxed structure and formation energy", "method": {"name": "r²SCAN", "program": "our DFT code", "known_error": "On alloys and other crystals with few anions or none in our tests, it missed measured formation enthalpies by 0.05 eV per atom and volumes by 1.5% on average. Its competing phases and elements may have used any of our builds. Put on one zero, their energies agreed within 0.13 meV per atom in nine of ten, but about one magnetic run in fifty ended in another state."}, "notes": ["A learned potential took the relaxation's first steps, and DFT finished it. No distortion of lower symmetry was looked for, except any that an order of spins or orbitals brings, so the crystal may be unstable against one.", "The values with spin–orbit coupling rest on a further run, with no atom moved. All the others leave it out. In our tests on six compounds, our DFT code and VASP differed by 0.01 eV per atom on average in the coupling's effect on the formation energy.", "The hull is built from a list of measured and predicted phases of these elements, in the same method. Most of those were relaxed by a learned potential and then loosely by DFT, which in a few left the potential's cell as it was.", "In our tests the cohesive energies of 22 transition metals missed by 0.4 eV per atom on average, and a compound carries its elements' errors in proportion.", "The states at the Fermi level are averaged over about 0.1 eV.", "A label such as Au1 counts that element's sites, in the structure's order.", "The formation energy is relative to ω-Ti (lower in r²SCAN than its usual form), fcc Au and fcc Al.", "Our list of phases has no other structure of this formula, so none was compared."], "structure": {"cell": {"a": 8.278, "c": 4.401}, "sites": [["Ti", "4f", 0.2971, 0.2971, 0], ["Au", "4g", 0.373, 0.627, 0], ["Au", "8i", 0.0306, 0.6771, 0], ["Al", "2a", 0, 0, 0]], "relaxed_in": "r²SCAN", "before_relaxation": {"source": "a calculated one from the Alexandria database", "space_group": "P4_2/mnm", "cell": {"a": 8.349, "c": 4.434}, "sites": [["Ti", "4f", 0.2968, 0.2968, 0], ["Au", "4g", 0.3733, 0.6267, 0], ["Au", "8i", 0.0312, 0.677, 0], ["Al", "2a", 0, 0, 0]]}}, "values": {"formation_energy_eV_per_atom": -0.39, "energy_above_hull_meV_per_atom": 59, "cohesive_energy_eV_per_atom": 4.11, "band_gap_eV": 0.0, "states_at_fermi_level_per_eV_per_atom": 0.52, "unenhanced_sommerfeld_coefficient_mJ_per_K2_per_mol_of_atoms": 1.22, "density_g_per_cm3": 14.37, "volume_Å3_per_atom": 16.75, "magnetic_order": "none", "formation_energy_with_spin_orbit_eV_per_atom": -0.416, "band_gap_with_spin_orbit_eV": 0.0, "states_at_fermi_level_with_spin_orbit_per_eV_per_atom": 0.51, "dimensions_of_bonding": 3, "is_polar": false, "nearest_neighbours_Å": {"Au–Al": 2.66, "Ti–Au": 2.72}, "neighbours": {"Ti": "10 Au (2 at 2.72, 6 at 2.80 and 2 at 2.97 Å)", "Au1": "2 Al at 2.66 Å, 4 Ti (2 at 2.80 and 2 at 2.97 Å) and 7 Au (2 at 2.86, 1 at 2.97 and 4 at 3.03 Å)", "Au2": "1 Al at 2.68 Å, 3 Ti (1 at 2.72 and 2 at 2.80 Å) and 8 Au at 2.86 to 3.04 Å", "Al": "8 Au (4 at 2.66 and 4 at 2.68 Å) [cube]"}, "shortest_distances_of_other_pairs_Å": {"Ti–Al": 3.24}, "lowest_mixture_of_other_formulas": [{"formula": "TiAu4Al", "space_group": "Cmmm", "share_of_atoms": 0.667, "formation_energy_eV_per_atom": -0.428, "structure_is_by_analogy": true}, {"formula": "TiAu2", "space_group": "Cmcm", "share_of_atoms": 0.333, "formation_energy_eV_per_atom": -0.489, "structure_is_from": "our own calculations"}], "energy_above_that_mixture_meV_per_atom": 59}, "notes_on_the_results": {"notes": ["No lower state came from starting with parallel or opposed spins."]}, "run_times": {"relaxation_and_ground_state": ["The learned potential PET-MAD, first guess at the structure, which DFT may not use (18 atoms): 11 s on 4 vCPUs (AMD EPYC).", "Our DFT code, r²SCAN single point, 7 runs (18 atoms): from 18 s (108 k-points, light settings) to 41 s (300 k-points) on 4 vCPUs (Intel Xeon), summing to 3.4 min.", "Our DFT code, r²SCAN single point, 5 runs (spin-polarised, light settings): from 22 s (18 atoms, 108 k-points) to 40 s (36 atoms, 64 k-points) on 16 vCPUs, summing to 2.5 min.", "Our DFT code, r²SCAN relaxation (18 atoms, 160 k-points, 6 steps): 11 s on 16 vCPUs (AMD EPYC).", "Our DFT code, r²SCAN single point with band energies (18 atoms, 160 k-points, bands at 84 k-points): 14 s on 16 vCPUs (Intel Xeon).", "Our DFT code, r²SCAN single point with density of states (18 atoms, 64 k-points, 512-point k-mesh for the density of states): 11 s on 16 vCPUs (Intel Xeon).", "Our DFT code, r²SCAN+SOC single point with density of states (18 atoms, 64 k-points, 512-point k-mesh for the density of states): 47 s on 16 vCPUs (Intel Xeon).", "Together these used 76 vCPU-minutes."]}}